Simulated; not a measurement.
{"formula": "MgZrPd2Ga2", "space_group": "P-3m1", "property": "Bader charges", "method": {"name": "r²SCAN, with Bader's analysis of the density", "program": "our DFT code", "known_error": "In our tests on over 100 crystals, our DFT code's and VASP's mean charges of an element differed by 0.01 e in the median, and by about 0.3 e at most, in perchlorates, where our DFT code's match a calculation with all the electrons."}, "notes": ["A Bader charge is not an oxidation state: in a salt it's usually smaller, and in an alloy it also counts how the atoms share the space.", "Our own script averages the atoms' charges, and gives any maximum of the density on a bond between two like atoms of a non-metal or metalloid to those atoms.", "Electrons between the atoms, as in an electride, count as an atom's unless the density has a maximum there."], "values": {"mean_charges_e": {"Mg": 1.6, "Zr": 1.54, "Pd": -1.34, "Ga": -0.24}, "mean_basin_volumes_Å3": {"Mg": 5.8, "Zr": 14.7, "Pd": 22.9, "Ga": 17.4}}, "structure": {"cell": {"a": 4.38, "c": 6.085}, "sites": [["Mg", "1a", 0, 0, 0], ["Zr", "1b", 0, 0, 0.5], ["Pd", "2d", "1/3", "2/3", 0.243], ["Ga", "2d", "1/3", "2/3", 0.7512]], "relaxed_in": "r²SCAN", "starting_structure": "a calculated one from the Alexandria database"}, "ground_state": {"method": "r²SCAN", "program": "our DFT code", "energy_above_hull_meV_per_atom": 64, "magnetic_order": "none"}, "run_times": {"this_property": ["Our DFT code, r²SCAN single point with Bader charges (6 atoms, 972 k-points): 19 s on 4 vCPUs (AMD EPYC)."]}}